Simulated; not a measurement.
{"formula": "AgPdMoO5", "space_group": "C2/c", "property": "band gap", "method": {"name": "HSE06, without phonons or spin–orbit coupling", "program": "The DFT code, with its own PAW data", "known_error": "In our one test on a magnet of a 4d or 5d metal HSE06's gap was about 2 eV wider than the measured one, and in 44 magnetic insulators of 3d metals it missed by 0.7 eV on average."}, "notes": ["The remaining notes are on the crystal's structure and ground state.", "Without a U, r²SCAN can turn an insulating oxide or halide with moments into a metal.", "r²SCAN can give a metal moments that are too large, or that the real one lacks, and can choose the wrong order."], "caution": "Some of these results are doubtful; see the notes after them.", "structure": {"cell": {"a": 7.011, "b": 11.206, "c": 6.754, "beta": 111.61}, "sites": [["Ag", "4e", 0, 0.2791, 0.25], ["Pd", "4a", 0, 0, 0], ["Mo", "4e", 0, 0.623, 0.25], ["O", "4e", 0, 0.0782, 0.25], ["O", "8f", 0.0929, 0.2835, 0.5966], ["O", "8f", 0.1979, 0.4708, 0.9219]], "relaxed_in": "r²SCAN", "starting_structure": "a calculated one from the Alexandria database"}, "values": {"band_gap_eV": 0.32, "gap_type": null, "least_direct_gap_eV": null, "sizes_of_the_largest_moments_within_atomic_spheres_μB": {"O": 0.55, "Pd": 0.29, "Ag": 0.23}}, "ground_state": {"method": "r²SCAN", "program": "dft", "energy_above_hull_meV_per_atom": 111, "band_gap_eV": 0.0, "magnetic_order": "ferromagnetic", "kind_of_order_is_decided_in_this_method": false}, "notes_on_the_results": {"notes": ["By itself the majority spin has a gap of 2.99 eV, and the minority spin one of 0.32.", "The band edges were sought over the whole zone, but the least direct gap wasn't.", "HSE06's state is the lowest that the DFT code found in a search among other orbitals, spin states and valences, in the ground state's cell and magnetic order.", "It lies 3.4 meV per atom below the state that HSE06 reaches without a search, which has no gap.", "Atoms of Ag whose moments are alike in size in r²SCAN, at about 0.14 μB, have from 0.03 to 0.23 μB in it.", "Its electrons have less symmetry than the structure, which wasn't relaxed in that state.", "A distortion would probably widen the gap.", "The search can miss a lower state, and doesn't try orders of the charges or orbitals that need a larger cell.", "The gap is from a k-mesh of 64 points, and is 3% narrower on one of 216.", "HSE06 can hold up moments and open a false gap in a compound of a 4d or 5d metal that is really a metal, as many ruthenates and molybdates are.", "The remaining notes are on the crystal's structure and ground state.", "The magnetic order is undecided, since the lowest states are too close to rank with confidence."]}, "run_times": {"this_property": ["HSE06 single point (16 atoms, 4×4×4 k-mesh, spin-polarised): 73 s on 16 vCPUs (Intel Xeon).", "HSE06 search for a lower state of the electrons (16 atoms, 4×4×4 k-mesh, spin-polarised): 11 min on 16 vCPUs (Intel Xeon).", "HSE06 single point with a search for the band edges (16 atoms, 4×4×4 k-mesh, spin-polarised): 89 s on 16 vCPUs (Intel Xeon).", "HSE06 single point with a search for the band edges, on a denser k-mesh (16 atoms, 6×6×6 k-mesh, spin-polarised): 4.4 min on 16 vCPUs (Intel Xeon).", "Together these used 4.8 vCPU-hours."]}}